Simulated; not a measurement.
{"formula": "CaMg2N2", "space_group": "P-3m1", "property": "point defect", "of": {"defect": "interstitial N"}, "method": {"name": "HSE06 supercell at one k-point, with the atoms held where r²SCAN left them after a search in PBEsol, and corrected for its size", "program": "VASP 6.6.1, with our DFT code for the band gap and the permittivities, and pydefect 0.10.1 for the correction"}, "notes": ["Charges from +3 to −3 were calculated, in a supercell of 90 atoms whose images lie 10.6 Å apart. There, at one mean-value k-point, away from Γ, VASP relaxed 27 defect structures with PBEsol, and then, with r²SCAN, the best at each charge that the defect held. A relaxation stops, often at its first step in the second functional, once it is predicted to gain under 4 meV more in the first or 8 meV in the second, and that gain is counted. One that runs out of steps may have up to 50 meV left. The size correction (after Kumagai and Oba) uses a static permittivity of 13 to 21 by axis.", "Each charge's spin was chosen at a k-point that splits degenerate levels, and in PBEsol unless another came close there, so a higher one may be the true one. Only its likeliest places were calculated, so a lower one may have been missed. Only the nearest neighbours are listed, so longer bonds may be left out.", "The remaining notes are on the crystal's structure and ground state.", "The gap in r²SCAN is typically 20 to 30% too narrow, by our tests."], "caution": "Some of these results are doubtful; see the notes after them.", "values": {"host_band_gap_eV": 3.25, "stable_charges": [1, 0, -1, -3], "transition_levels": [{"charges": "+1/0", "above_valence_band_eV": 1.45, "below_conduction_band_eV": 1.81}, {"charges": "0/-1", "above_valence_band_eV": 1.87, "below_conduction_band_eV": 1.39}, {"charges": "-1/-3", "above_valence_band_eV": 3.22, "below_conduction_band_eV": 0.04}]}, "structure": {"cell": {"a": 3.53, "c": 6.056}, "sites": [["Ca", "1a", 0, 0, 0], ["Mg", "2d", "1/3", "2/3", 0.3598], ["N", "2d", "1/3", "2/3", 0.7331]], "relaxed_in": "r²SCAN", "starting_structure": "a calculated one from the Materials Project"}, "ground_state": {"method": "r²SCAN", "program": "our DFT code", "energy_above_hull_meV_per_atom": 0, "magnetic_order": "none"}, "notes_on_the_results": {"notes": ["VASP then ran HSE06 on seven of the defect's structures and on the perfect cell, with the atoms held. Those are the states that were stable in r²SCAN or might become so, and the hybrid hasn't tested any other charge. The valence-band top is the perfect cell's highest level, moved by r²SCAN's step from its k-point to the true top, and the gap of 3.3 eV is HSE06's by our DFT code.", "As the Fermi level rises through the gap, the defect's charge goes from +1 to 0, then −1, then −3. (+1/0) lies 1.45 eV above the valence-band top and 1.81 eV below the conduction-band bottom. (0/−1) lies 1.87 eV above the valence-band top and 1.39 eV below the conduction-band bottom. (−1/−3) lies 3.22 eV above the valence-band top and 0.04 eV below the conduction-band bottom. It takes more than one electron at once (negative U), and there the charge −2 lies 0.82 eV higher.", "Counting from the valence-band top, the study from r²SCAN's energies, in the same gap, has (+2/+1) at 0.16 eV; (+1/0) at 1.44 eV; (0/−1) at 1.86 eV; (−1/−3) at 3.16 eV.", "At a charge of −3, it has 6 Mg at 2.05 Å. At a charge of −1, it has 1 N at 1.46 Å. At a charge of 0, with one unpaired electron and 82% of the atoms' spin on two N, it has 1 N at 1.40 Å. At a charge of +1, with two unpaired electrons and 83% of the atoms' spin on two N, it has 1 N at 1.28 Å.", "At a charge of +2, HSE06 leaves a force of 3.2 eV/Å, net of any in the perfect cell, on an atom of a localised state that misses being stable by 0.18 eV, so that state might gain up to some tenths of an eV by relaxing.", "That near the conduction-band bottom, and at so high a charge, (−1/−3) may not lie in the gap at all, given the error of the correction for the cell's size.", "HSE06 often makes so wide a gap too narrow, by a few tenths of an eV or, in the widest, by over 2 eV, so levels may lie further from one edge or both than is given, and one just inside the true gap may be missed."], "on_the_method": {"known_error": "This sort of defect wasn't checked systematically, but donors' levels deeper than 0.1 eV were 0.3 eV from measured ones on average, and anion vacancies' 0.5 eV."}}, "run_times": {"this_property": ["Our DFT code, r²SCAN single point (5 atoms, 196 k-points): 4 s on 4 vCPUs (AMD EPYC).", "Our DFT code, HSE06 single point with band energies (5 atoms, 196 k-points, bands at 2 k-points): 14 s on 16 vCPUs (AMD EPYC).", "Our DFT code, r²SCAN single point with band energies (5 atoms, 320 k-points, bands at 4 k-points): 5 s on 4 vCPUs (AMD EPYC).", "Our DFT code, r²SCAN DFPT Γ-point phonons, permittivity and Born charges with their ground state (5 atoms, 288 k-points, further k-points of its own for the field's response): 13 s on 16 vCPUs (AMD EPYC).", "pydefect, finite-size charge corrections, 37 runs: 2 to 4 s each on 4 vCPUs (AMD EPYC), summing to 1.7 min.", "Its runs, timed or not, include those on the perfect crystal, and the semilocal search for the defect's structures."]}}